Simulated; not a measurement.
{"series": "Be on Zn's site in different crystals, at a charge of 0, as a scatterer of heat", "what_changes": "the host, in order of its own conductivity", "about": "These values are gathered from the members' own records, and the series may have further members that aren't given here. A pair of members is compared in the methods that have both. The methods disagree on it if two put it in opposite orders, each by more than any stated margin, and it's otherwise too close to tell if one is within that margin. Signs are counted likewise. A percentage is null where the mean size is within the margin. Agreement between methods doesn't show that they're right.", "quantities": [{"quantity": "the thermal resistivity that 1e20 defects per cm³ add at 300 K, in m K/kW", "methods_and_checks": ["Each value is from VASP's force constants in that method, our T-matrix for one defect, and phono3py's Boltzmann equation, with our own sum over the three lowest branches. HSE06 and PBEsol take part of their force constants from r²SCAN, so the three aren't independent. Scattering by free carriers is left out, and for dopants that give them the measured added resistivity is typically four times r²SCAN's. For other impurities r²SCAN's is typically off by a factor of 1.6, either way. Both missed our pass mark of 1.5. Defects nearly always lower the conductivity, so the tally of signs says little here."], "members": [{"member": "ZnSe", "r²SCAN": 8.68, "HSE06": 9.29, "PBEsol": 7.34}, {"member": "ordered InGaZnO4", "r²SCAN": 4.59, "HSE06": 4.13, "PBEsol": 4.6}, {"member": "ZnO", "r²SCAN": 5.67, "HSE06": 4.49, "PBEsol": 5.6}], "agreement": {"all methods": {"on_each_member's_sign": {"agree": 3, "disagree": 0}, "on_each_pair's_order": {"agree": 3, "disagree": 0}}, "HSE06 against r²SCAN": {"on_each_member's_sign": {"agree": 3, "disagree": 0}, "on_each_pair's_order": {"agree": 3, "disagree": 0}, "mean_difference": -0.343, "mean_absolute_difference_as_percent_of_the_mean_size": 11.9, "mean_absolute_difference_in_changes_between_members_as_percent_of_their_mean_size": 43.8}, "PBEsol against r²SCAN": {"on_each_member's_sign": {"agree": 3, "disagree": 0}, "on_each_pair's_order": {"agree": 3, "disagree": 0}, "mean_difference": -0.467, "mean_absolute_difference_as_percent_of_the_mean_size": 7.5, "mean_absolute_difference_in_changes_between_members_as_percent_of_their_mean_size": 33.0}}}, {"quantity": "the fall in the conductivity, as a mean over directions, at 300 K with 1e20 defects per cm³, in per cent", "methods_and_checks": ["Each value is from VASP's force constants in that method, our T-matrix for one defect, and phono3py's Boltzmann equation, with our own sum over the three lowest branches. HSE06 and PBEsol take part of their force constants from r²SCAN, so the three aren't independent. Scattering by free carriers is left out, and for dopants that give them the measured added resistivity is typically four times r²SCAN's. For other impurities r²SCAN's is typically off by a factor of 1.6, either way. Both missed our pass mark of 1.5. Defects nearly always lower the conductivity, so the tally of signs says little here."], "members": [{"member": "ZnSe", "r²SCAN": 13.9, "HSE06": 14.2, "PBEsol": 12.1}, {"member": "ordered InGaZnO4", "r²SCAN": 10.2, "HSE06": 9.5, "PBEsol": 9.7}, {"member": "ZnO", "r²SCAN": 20.5, "HSE06": 18.8, "PBEsol": 19.8}], "agreement": {"margin": 1.0, "all methods": {"on_each_member's_sign": {"agree": 3, "disagree": 0}, "on_each_pair's_order": {"agree": 3, "disagree": 0}}, "HSE06 against r²SCAN": {"on_each_member's_sign": {"agree": 3, "disagree": 0}, "on_each_pair's_order": {"agree": 3, "disagree": 0}, "mean_difference": -0.7, "mean_absolute_difference_as_percent_of_the_mean_size": 6.1, "mean_absolute_difference_in_changes_between_members_as_percent_of_their_mean_size": 19.4}, "PBEsol against r²SCAN": {"on_each_member's_sign": {"agree": 3, "disagree": 0}, "on_each_pair's_order": {"agree": 3, "disagree": 0}, "mean_difference": -1.0, "mean_absolute_difference_as_percent_of_the_mean_size": 6.7, "mean_absolute_difference_in_changes_between_members_as_percent_of_their_mean_size": 12.6}}}, {"quantity": "the guest's mean stiffness against being moved alone, as a change in per cent from that of the atom that it replaces", "methods_and_checks": ["Each value is from VASP's force constants in that method, our T-matrix for one defect, and phono3py's Boltzmann equation, with our own sum over the three lowest branches. HSE06 and PBEsol take part of their force constants from r²SCAN, so the three aren't independent. Scattering by free carriers is left out, and for dopants that give them the measured added resistivity is typically four times r²SCAN's. For other impurities r²SCAN's is typically off by a factor of 1.6, either way. Both missed our pass mark of 1.5."], "members": [{"member": "ZnSe", "r²SCAN": -3.0, "HSE06": 1.0, "PBEsol": 1.0}, {"member": "ordered InGaZnO4", "r²SCAN": -11.0, "HSE06": -11.0, "PBEsol": -7.0}, {"member": "ZnO", "r²SCAN": -4.0, "HSE06": -3.0, "PBEsol": 2.0}], "agreement": {"margin": 2.0, "all methods": {"on_each_member's_sign": {"agree": 1, "disagree": 0, "too_close_to_tell": 2}, "on_each_pair's_order": {"agree": 2, "disagree": 0, "too_close_to_tell": 1}}, "HSE06 against r²SCAN": {"on_each_member's_sign": {"agree": 2, "disagree": 0, "too_close_to_tell": 1}, "on_each_pair's_order": {"agree": 2, "disagree": 0, "too_close_to_tell": 1}, "mean_difference": 1.67, "mean_absolute_difference_as_percent_of_the_mean_size": 27.8, "mean_absolute_difference_in_changes_between_members_as_percent_of_their_mean_size": 50.0}, "PBEsol against r²SCAN": {"on_each_member's_sign": {"agree": 1, "disagree": 0, "too_close_to_tell": 2}, "on_each_pair's_order": {"agree": 2, "disagree": 0, "too_close_to_tell": 1}, "mean_difference": 4.67, "mean_absolute_difference_as_percent_of_the_mean_size": 77.8, "mean_absolute_difference_in_changes_between_members_as_percent_of_their_mean_size": 25.0}}}]}